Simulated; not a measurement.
{"formula": "Na2As2Se5", "space_group": "C2/m", "property": "effective masses", "method": {"name": "r²SCAN+rVV10 without spin–orbit coupling or phonons, as the bare bands' conductivity masses, averaged over each edge's carriers at 300 K", "program": "The DFT code and BoltzTraP2 26.3.1", "known_error": "Our tests don't cover masses that fail their checks, or that are from a gap under 0.1 eV."}, "caution": "The crystal's structure or ground state is in some doubt; see the notes after the results.", "structure": {"cell": {"a": 15.722, "b": 5.375, "c": 5.784, "beta": 105.99}, "sites": [["Na", "4i", 0.4027, 0, 0.1115], ["As", "4i", 0.1771, 0, 0.3701], ["Se", "2a", 0, 0, 0], ["Se", "4i", 0.1663, 0, 0.9574], ["Se", "4i", 0.3401, 0, 0.5596]], "relaxed_in": "r²SCAN+rVV10", "starting_structure": "a calculated one from the Alexandria database"}, "values": {"electron_mass_mₑ": null, "hole_mass_mₑ": null}, "ground_state": {"method": "r²SCAN+rVV10", "program": "dft", "energy_above_hull_meV_per_atom": 106, "magnetic_order": "none"}, "notes_on_the_results": {"notes": ["Carrier masses, by BoltzTraP2 on the DFT code's bands in r²SCAN+rVV10 without spin–orbit coupling, whose gap is 0.38 eV. They are averaged over the carriers in all of a band edge's valleys at 300 K, with one relaxation time. Below, k is in the reciprocal axes of the conventional cell. The figures in these notes are only a guide, and aren't given as values.", "Electrons, whose edge lies at a point near k = (0.06, 0.42, −0.49): 0.031 mₑ along b, 0.60 at 5° from c and 6.78 at 5° from the normal to the bc plane, with a harmonic mean of 0.088. Their density-of-states mass, with all bands and valleys, is 0.69 mₑ. At the edge's own wavevector, the next band lies 1.36 eV higher. Among the states within 0.1 eV of the edge, that vertical distance falls to about 1.06 eV.", "Holes, whose edge lies at a point near k = (0.98, 0.44, −0.41): 0.061 mₑ along b, 1.17 at 4° from the normal to the bc plane and 5.27 at 4° from c, with a harmonic mean of 0.17. Their density-of-states mass, with all bands and valleys, is 1.51 mₑ. At the edge's own wavevector, the next band lies 0.48 eV lower. Among the states within 0.1 eV of the edge, that vertical distance falls to about 0.06 eV.", "These masses aren't settled, since they fail our usual checks: the electrons' and holes' interpolated slopes are too far from the calculated ones.", "The remaining notes are on the crystal's structure and ground state.", "In r²SCAN+rVV10, a gap as narrow as this crystal's is often half the real one, or less."]}, "run_times": {"this_property": ["r²SCAN+rVV10 single point with band energies, 9 runs (9 atoms, 96 k-points): from 6 s (bands at 39 k-points) to 22 s (bands at 755 k-points) on 16 vCPUs (Intel Xeon), summing to 2.3 min.", "r²SCAN+rVV10 single point with band energies (9 atoms, 96 k-points, bands at 2 k-points): 7 s on 4 vCPUs (Intel Xeon).", "BoltzTraP2, band interpolation and Boltzmann transport (9 atoms, 3 bands, 593 irreducible k-points): 25 s on 4 vCPUs (AMD EPYC).", "Together these used 39 vCPU-minutes."]}}